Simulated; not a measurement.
{"molecule": "InMe(iBu)", "what": "The cross section and rate for the ionisation of isobutyl(methyl)indium by electrons, with its polarisability, in the gas", "formula": "C5H12In", "ligands": {"Me": "methyl", "iBu": "isobutyl"}, "about": "Each species is calculated as one molecule in vacuum, in its lowest form found. Molecules are chosen to fill series, and some have never been made.", "series": ["The ions of MMe(iBu), in the gas", "The ions of InMeX, in the gas"], "method": {"structure": "The lowest form found of the neutral, a doublet, from starts that the learned potential OrbMol-v2 proposed. It was relaxed in ωB97X-D3(BJ), in PySCF.", "cross_section": "The binary-encounter-Bethe (BEB) model of Kim and Rudd (Phys. Rev. A 50, 3954), a formula with no fitted constant, on the binding and kinetic energies of Hartree–Fock orbitals from PySCF 2.15.1. Those are in def2-TZVP. The level with the largest share (99%) of the orbital that ωB97X-D3(BJ)'s ion lacks is moved to ωB97M-V's vertical ionisation energy, as is any that lies above that, and the others keep Hartree–Fock's energies, which are often too deep. The rates depend strongly on those levels, so they're rougher than the peak. It's the total over all the ions that a collision gives, but leaves out excitation followed by autoionisation. Orbitals of like energies are listed together. Atoms beyond Ne have that basis uncontracted, and SBKJC core potentials, after Huo and Kim (Chem. Phys. Lett. 319, 576). Ionisation from those cores is left out.", "on_G₀W₀'s_levels": "The same sum, on ωB97X-D3(BJ)'s orbitals in that basis, with their binding energies from PySCF's G₀W₀ (density-fitted, by analytic continuation), and with no level moved. Each estimates a band of the photoelectron spectrum, without spin–orbit coupling, though beyond about 20 eV a real band often breaks up into satellites. Levels that DFT puts deeper than 40 eV only keep DFT's energies, and are marked so. A level's make-up is Löwdin's, in the free atoms' orbitals. Each spin has levels of its own, which only roughly stand for the ion's multiplets.", "dipole_and_polarisability": "ωB97M-V without its VV10 term, in PySCF, with all electrons in x2c-TZVPPall and diffuse functions. The polarisability is the electronic part alone, from the dipole in small static fields."}, "checks_against_measurements": ["On 13 measured peak cross sections of main-group molecules (etchants, CO2 and halides of Si, Ga, Ge and Sn), BEB on Hartree–Fock's levels is off by a mean of 1.54 Å² (20.6%), and it misses the limits that were set beforehand (20% in values, 50% in their differences, and 85% of those with the right sign). Its mean signed error is -9.8%, and its largest is 3.71 Å². Its differences between related molecules are 38% off, and 10 of the 11 that are clearly not zero have the right sign. On those 13, BEB on G₀W₀'s levels is off by 22.7%, and misses the limits too. On 7 more (alcohols, oxides of nitrogen and C2H2), which are too few to judge, the two are off by 12.5% and 20.6%, or 16.1% and 19.5% with a rough value for SiMe4.", "The rates, and the cross sections away from the peak, aren't checked.", "On 240 measured photoelectron bands up to 20 eV, of 50 small closed-shell molecules with no metal (matched in order), G₀W₀ is off by a mean of 0.24 eV (1.6%) and at most 1.0 eV, which passes the limit of 3% that was set beforehand. On 58 measured first bands of closed shells, many with heavy atoms, G₀W₀ is off by a mean of 0.15 eV (1.3%) and at most 0.5 eV, which passes the limit of 3% that was set beforehand. Radicals' aren't checked.", "On 16 measured polarisabilities (of hydrides, halides, three metallocenes and OsO4), ωB97M-V is off by a mean of 0.31 Å³ (3.6%), which passes the limit of 6% that was set beforehand, as do its trends. It had no case like this one, so this counts as unchecked."], "vertical_ionisation_energy_eV": {"ωB97M-V": 6.53, "PBE0-D3(BJ)": 6.49, "r²SCAN-D4": 6.54, "B2GP-PLYP-D3(BJ)": 6.46, "CCSD(T)": 6.49}, "Hartree–Fock_orbitals_[binding_eV,kinetic_eV,electrons]": [[7.0, 21.3, 1, "moved to the ionisation energy"], [8.9, 30.3, 1], [9.8, 31.8, 1], [12.0, 24.8, 1], [12.6, 33.9, 4], [13.0, 28.1, 2], [13.5, 26.0, 1], [13.8, 28.2, 2], [14.4, 26.3, 3], [14.7, 25.5, 3], [16.0, 25.9, 4], [17.1, 24.2, 2], [20.5, 33.6, 2], [24.4, 40.0, 4], [25.2, 34.9, 2], [27.4, 119.0, 10], [29.3, 36.1, 2], [96.8, 89.6, 6], [144.0, 59.7, 2], [305.1, 435.9, 10]], "BEB_cross_section_Å²": {"8 eV": 0.351, "10 eV": 0.906, "12 eV": 1.58, "15 eV": 3.25, "20 eV": 7.19, "30 eV": 12.7, "50 eV": 17.4, "70 eV": 18.3, "100 eV": 17.7, "200 eV": 14.1, "500 eV": 8.33, "1000 eV": 5.08}, "its_peak": {"eV": 72, "Å²": 18.3}, "BEB_rate_coefficient_for_Maxwellian_electrons_m³_per_s": {"kT = 2 eV": {"value": 1.1e-15, "with_the_methods'_highest_and_lowest_ionisation_energies": [1.1e-15, 1.2e-15]}, "kT = 3 eV": {"value": 5.8e-15, "with_the_methods'_highest_and_lowest_ionisation_energies": [5.8e-15, 6e-15]}, "kT = 5 eV": {"value": 2.9e-14, "with_the_methods'_highest_and_lowest_ionisation_energies": [2.9e-14, 2.9e-14]}, "kT = 10 eV": {"value": 1.3e-13, "with_the_methods'_highest_and_lowest_ionisation_energies": [1.3e-13, 1.3e-13]}}, "on_G₀W₀'s_levels": {"G₀W₀_levels_[binding_eV,kinetic_eV,electrons,make-up]": [[6.7, 23.9, 1, "44% In 5p, 22% In 5s"], [8.6, 31.7, 1, "72% C 2p"], [9.2, 33.0, 1, "73% C 2p"], [11.7, 34.6, 4, "74% C 2p, 22% H 1s"], [11.8, 28.2, 1, "51% C 2p, 28% H 1s"], [12.2, 28.3, 2, "56% C 2p, 28% H 1s"], [12.6, 25.4, 1, "53% C 2p, 33% In 5s"], [12.9, 28.8, 2, "56% C 2p, 40% H 1s"], [13.5, 26.8, 4, "58% C 2p, 38% H 1s"], [13.9, 25.9, 2, "59% C 2p, 38% H 1s"], [14.9, 26.5, 4, "67% C 2p, 28% H 1s"], [15.8, 24.9, 2, "68% C 2p, 25% H 1s"], [18.4, 34.4, 2, "34% C 2p, 32% H 1s"], [21.4, 44.8, 4, "43% C 2s, 31% H 1s"], [22.3, 36.1, 2, "48% C 2s, 33% H 1s"], [23.8, 115.9, 10, "95% In 4d"], [25.2, 36.1, 2, "64% C 2s, 21% H 1s"], [84.5, 89.9, 6, "100% In 4p", "DFT's"], [127.6, 60.5, 2, "99% In 4s", "DFT's"], [279.2, 435.5, 10, "99% C 1s", "DFT's"]], "BEB_cross_section_Å²": {"8 eV": 0.282, "10 eV": 0.886, "12 eV": 1.62, "15 eV": 3.89, "20 eV": 8.39, "30 eV": 14.7, "50 eV": 19.6, "70 eV": 20.4, "100 eV": 19.7, "200 eV": 15.5, "500 eV": 9.16, "1000 eV": 5.58}, "its_peak": {"eV": 70, "Å²": 20.4}, "BEB_rate_coefficient_for_Maxwellian_electrons_m³_per_s": {"kT = 2 eV": 1.1e-15, "kT = 3 eV": 6.4e-15, "kT = 5 eV": 3.3e-14, "kT = 10 eV": 1.5e-13}, "agreement": "Its first level, at 6.67 eV, is 2% above ωB97M-V's vertical ionisation energy. Its peak is 12% above that on Hartree–Fock's levels, and its rate at kT = 3 eV is 9% above theirs."}, "in_ωB97M-V": {"dipole_moment_D": 0.63, "mean_polarisability_Å³": 17.1}, "atoms_in_ωB97X-D3(BJ)_Å": "In 0.000 0.000 0.000; C -1.584 0.852 -1.239; H -1.186 1.730 -1.775; H -1.959 0.131 -1.980; H -2.423 1.189 -0.609; C -0.356 3.265 1.430; C -0.141 2.082 2.377; C -1.477 1.460 2.794; C 0.797 1.029 1.772; H -0.862 2.945 0.503; H 0.603 3.727 1.147; H -0.982 4.044 1.896; H 0.336 2.478 3.295; H -2.030 1.088 1.912; H -2.128 2.193 3.299; H -1.327 0.611 3.480; H 1.046 0.250 2.512; H 1.758 1.483 1.467", "run_times": ["ωB97X-D3(BJ) relaxations of a neutral species, with its vibrations, and its single points in four functionals and with spin–orbit coupling, and its ions at that structure, its Hartree–Fock orbitals and its dipole in small fields, in PySCF (18 atoms): 1,003 s on 8 vCPUs (AMD EPYC).", "ωB97X-D3(BJ) single points of a neutral and its cation, with the neutral's Hartree–Fock orbitals and G0W0 levels, in PySCF (18 atoms): 114 s on 8 vCPUs (AMD EPYC)."]}